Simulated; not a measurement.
{"formula": "MnNi3Zn2", "space_group": "P4/mmm", "property": "plasma frequency and Fermi velocity", "method": {"name": "r²SCAN", "program": "The DFT code and BoltzTraP2 26.3.1", "known_error": "In our tests on 28 metals, its plasma frequencies missed the measured ones by 13% in the median and were mostly too high, most of all in the magnets Fe and FeSn, at 1.7 and 2.6 times the measured."}, "notes": ["BoltzTraP2 interpolated the bands from 676 irreducible k-points. The sums over the Fermi surface are at 300 K, without spin–orbit coupling. The plasma frequency is Drude's, unscreened. All electrons are taken to have one mean free path λ, which isn't calculated. Correlations that make electrons heavier are left out.", "These are the figures of the magnetic order that is given, and can change much with that order.", "The remaining notes are on the crystal's structure and ground state.", "r²SCAN can give a metal moments that are too large, or that the real one lacks, and can choose the wrong order."], "values": {"plasma_frequency_eV": 5.68, "rms_fermi_velocity_1e5_m_per_s": 6.47, "resistivity_times_mean_free_path_1e-16_ohm_m2": 11.4, "lowest_plasma_frequency_eV": 5.63, "highest_plasma_frequency_eV": 5.7, "resistivity_times_mean_free_path_along_best_axis_1e-16_ohm_m2": 10.8, "resistivity_times_mean_free_path_along_worst_axis_1e-16_ohm_m2": 13.0, "spin_polarisation_of_current_percent": 79}, "structure": {"cell": {"a": 2.887, "c": 8.52}, "sites": [["Mn", "1a", 0, 0, 0], ["Ni", "1d", 0.5, 0.5, 0.5], ["Ni", "2h", 0.5, 0.5, 0.1686], ["Zn", "2g", 0, 0, 0.3354]], "relaxed_in": "r²SCAN", "starting_structure": "a calculated one from the Alexandria database"}, "ground_state": {"method": "r²SCAN", "program": "dft", "energy_above_hull_meV_per_atom": 19, "magnetic_order": "ferromagnetic"}, "notes_on_the_results": {"notes": ["The plasma frequency is 5.70 eV in the ab plane and 5.63 along c, with a root mean square of 5.68.", "The resistivity times λ is 10.8 × 10⁻¹⁶ Ω m² in the ab plane and 13.0 along c, with a harmonic mean of 11.4.", "The mean plasma frequency is 5.37 eV for the majority spin and 1.84 eV for the minority spin, which add in squares. In these sums the two spins have 0.18 and 0.17 states per eV and atom, with root-mean-square velocities of 8.62 and 2.98 × 10⁵ m/s. With one relaxation time, the current's spin polarisation is 79%, in favour of the majority spin."]}, "run_times": {"this_property": ["r²SCAN single point with band energies (6 atoms, 1,152 k-points, bands at 112 k-points, spin-polarised): 27 s on 4 vCPUs (AMD EPYC).", "r²SCAN single point with band energies, 4 runs (6 atoms, 1,152 k-points, spin-polarised): from 10 s (bands at 320 k-points) to 23 s (bands at 676 k-points) on 16 vCPUs (AMD EPYC), summing to 65 s.", "BoltzTraP2, band interpolation and Boltzmann transport, 3 runs (6 atoms, 14 bands): from 23 s (676 irreducible k-points) to 33 s (112 irreducible k-points) on 4 vCPUs (AMD EPYC), summing to 86 s.", "Together these used 25 vCPU-minutes."]}}